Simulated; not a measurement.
{"formula": "Cu3NbTe2S2", "space_group": "Cmm2", "property": "spin–orbit splittings at the band edges", "method": {"name": "r²SCAN with spin–orbit coupling", "program": "dft", "known_error": "In our tests on 11 semiconductors with no atom heavier than tellurium, r²SCAN's split-off energies were typically 5% under the measured ones (in Carrier and Wei, arXiv:cond-mat/0403409), while its gaps are usually too narrow, and its spin splittings have had only one test against measurement (Sakano et al., arXiv:1205.3005)."}, "notes": ["The bands, and so the gap, were made self-consistent with spin–orbit coupling, with no atom moved.", "Coordinates of k are in the reciprocal axes of the conventional cell.", "The remaining notes are on the crystal's structure and ground state.", "r²SCAN puts Cu's and Ag's filled d levels too high, so such a compound's gap is typically 0.6 to 1.1 eV too narrow, and can close."], "values": {"r²SCAN_gap_without_the_coupling_eV": 1.19, "r²SCAN_gap_with_the_coupling_eV": 1.13, "valence_top_at": "near k = (0, 0.98, 0.5)", "conduction_bottom_at": "zone-boundary point k = (0, 0, 0.5)", "valence_spin_splitting_meV": 7, "valence_spin_splitting_coefficient_α_eV_Å": 0.23, "conduction_spin_splitting_meV": 0, "conduction_spin_splitting_coefficient_α_eV_Å": 0.07}, "structure": {"cell": {"a": 7.96, "b": 8.292, "c": 5.693}, "sites": [["Cu", "2a", 0, 0, 0], ["Cu", "4c", 0.25, 0.25, 0.467], ["Nb", "2a", 0, 0, 0.4872], ["Te", "4d", 0.2726, 0, 0.7507], ["S", "4e", 0, 0.2266, 0.2506]], "relaxed_in": "r²SCAN", "starting_structure": "a calculated one, made by putting other elements into a structure from the Materials Project or the Crystallography Open Database and relaxing it with the learned potential PET-OMat"}, "ground_state": {"method": "r²SCAN", "program": "dft", "energy_above_hull_meV_per_atom": 15, "magnetic_order": "none"}, "notes_on_the_results": {"notes": ["Without the coupling, neither edge is a threefold level that lies clear of the other bands, so no split-off energy is given.", "Spins at the valence edge: the band's two branches lie 7.2 meV apart. The edge lies 0.016 Å⁻¹ from the zone-boundary point k = (0, 1, 0.5), where time reversal makes them meet, and 1.7 meV higher than the band there. Near that point they part by 2αk, with a linear coefficient α of 0.23 eV Å along [0 1 0], 0.19 along [1 0 0], and next to nothing at right angles to both. The spins keep mostly to one axis, along [1 0 0]. Their component along it makes up 92% of their squared length, with each direction of k weighted by its splitting squared. But the spin–orbit field that splits the branches keeps less to one axis than the spins do, since they follow it more fully along some axes than along others. The field's share, which is the largest α² over the sum of α² along α's three principal axes, is 58%, and counts as the overall share. Rashba's pattern makes up 77% of the spins' squared length, with the same weights.", "Spins at the conduction edge: the band's two branches lie within 1 meV of each other. Near the zone-boundary point k = (0, 0, 0.5) they part by 2αk, with a linear coefficient α of 0.07 eV Å along [1 0 0] and next to nothing across it. The spins keep mostly to one axis, along [0 1 0]. Their component along it makes up 98% of their squared length, with each direction of k weighted by its splitting squared. Rashba's pattern makes up 65% of the spins' squared length, with the same weights."]}, "run_times": {"this_property": ["r²SCAN+SOC single point with band energies (8 atoms, 48 k-points, with a search for the band edges over many further k-points): 22 s on 16 vCPUs (AMD EPYC)."]}}